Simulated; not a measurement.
{"formula": "Se", "space_group": "P3_221", "property": "the electronic and static permittivities, Born charges and optical vibrations at Γ", "method": {"name": "the dielectric response, starting from the crystal as relaxed in PBE+D3", "program": "our DFT code", "run_in": "PBE+D3", "as_run": ["Our DFT code calculated the response to a field and the vibrations at Γ by perturbation theory in PBE+D3, for the relaxed crystal. The k-mesh may be coarse for the vibrations. It wasn't refined further, since a small error in their forces would change the static permittivity by under 4%."], "by_quantity": ["birefringence: PBE+D3, of the electrons alone, at long wavelengths; in size", "refractive index: PBE+D3, of the electrons alone, at long wavelengths"], "in_general": "Perturbation theory gives the electronic permittivity and, except in most magnets, the Born charges. Where it can't take the ground state's functional, another stands in. Harmonic vibrations give the ions' part. Against measurements, r²SCAN's electronic permittivity was typically 5% off (HSE06's 2%), at worst 31% high or 66% low, and the top frequency 3%. Across 120 crystals, r²SCAN's static permittivity was typically 4% off below 20, and 21% above. Our DFT code gives the electrons' response and force constants. A repeat uses VASP. Our own scripts take slopes where runs give only forces or Berry phases, impose symmetry and sum rules, find the modes, and apply Gonze and Lee's formulas.", "caveats": ["In our tests r²SCAN's ε∞ was 7% above measurement in GaAs, but 29% in Cu₂O, whose band edge has d states."]}, "caution": "Some of these results are doubtful; see the notes after them.", "values": {"electronic_permittivity": 21.31, "static_permittivity": 25.4, "refractive_index": 4.616, "birefringence": 0.984, "lowest_optical_vibration_at_Γ_in_cm⁻¹": 125, "highest_vibration_at_Γ_without_the_longitudinal_shift_in_cm⁻¹": 203, "highest_vibration_at_Γ_with_the_longitudinal_shift_in_cm⁻¹": 203}, "structure": {"cell": {"a": 4.068, "c": 5.128}, "sites": [["Se", "3a", 0.2472, 0, "2/3"]], "relaxed_in": "PBE+D3", "starting_structure": "a measured one from the Crystallography Open Database"}, "notes_on_the_results": {"notes": ["Our DFT code calculated the response to a field and the vibrations at Γ by perturbation theory in PBE+D3, for the relaxed crystal. The k-mesh may be coarse for the vibrations. It wasn't refined further, since a small error in their forces would change the static permittivity by under 4%.", "Electronic permittivity ε∞, with the ions held: 18.19 in the plane of a and b and 27.55 along c, with a mean of 21.31. Well below the gap and above the vibrations, the mean gives a refractive index of 4.616, and the birefringence is 0.984, with the higher index for a field along c. In PBE+D3, whose gaps are usually too narrow, the least direct gap is only 0.54 eV, so the index and the figures that follow from it may be too large. In our tests r²SCAN's ε∞ was 7% above measurement in GaAs, but 29% in Cu₂O, whose band edge has d states.", "Born charges in e, as means over directions: Se 0.00 (principal values −2.34, +0.72 and +1.62).", "Static permittivity, with the ions free and the cell held: 22.3 in the plane of a and b and 31.6 along c, with a mean of 25.4. Of the 4.12 that the ions add to the mean, 2.75 comes from the vibration at 138 cm⁻¹ (kinetic energy 100% Se) and 1.35 from that at 125 cm⁻¹ (100% Se). The polar vibrations' mean frequency, weighted by what each adds and taken over inverse squares, is 134 cm⁻¹.", "Optical vibrations at Γ, without the longitudinal shift, in cm⁻¹: 125*, 138* (×2), 190, 203* (×2). Those marked * are infrared-active. With the field that a long polar wave brings, the highest frequency in any direction is 203 cm⁻¹."], "on_the_method": {"caveats": ["In PBE+D3, whose gaps are usually too narrow, the least direct gap is only 0.54 eV, so the index and the figures that follow from it may be too large."]}}, "run_times": {"this_calculation": ["Our DFT code, PBE+D3 DFPT Γ-point phonons, permittivity and Born charges with their ground state (3 atoms, 486 k-points, 1,152-point non-uniform k-mesh for the field's response in a reduced basis): 1.7 min on 4 vCPUs (Intel Xeon)."]}}